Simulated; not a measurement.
{"formula": "C4H12N2O10P2V2", "space_group": "P2_1/c", "property": "magnetic ground state among collinear orders", "method": {"name": "r²SCAN+U+rVV10 (U = 1 eV on V)", "program": "dft", "known_error": "On oxides and halides with a U in our tests, it told rightly whether a magnet has a net moment or is an antiferromagnet in 158 of 184, missed measured ordered moments by 0.3 μB on average, and gave an order to 10 of 11 that really have none. Its competing phases and elements may have used one too. Put on one zero, their energies agreed within 0.13 meV per atom in nine of ten, but about one magnetic run in fifty ended in another state."}, "notes": ["The moments are spins alone, and a site's is that within a sphere whose radius is about 0.4 of its atom's shortest bond.", "A label such as O1 counts that element's sites, in the structure's order.", "A U can give moments to a compound with one d electron that really has none, as it does the metal SrVO₃, and VO₂, whose ions really pair."], "caution": "Some of these results are doubtful; see the notes after them.", "structure": {"cell": {"a": 8.813, "b": 8.188, "c": 8.449, "beta": 111.23}, "sites": [["N", "4e", 0.1388, 0.0695, 0.4745], ["H", "4e", 0.0329, 0.6662, 0.2495], ["H", "4e", 0.0517, 0.7342, 0.0576], ["H", "4e", 0.129, 0.1101, 0.7144], ["H", "4e", 0.1738, 0.5196, 0.9079], ["H", "4e", 0.2252, 0.162, 0.4928], ["H", "4e", 0.2724, 0.5389, 0.2091], ["V", "4e", 0.3398, 0.0374, 0.1758], ["C", "4e", 0.0289, 0.6288, 0.1248], ["C", "4e", 0.15, 0.0065, 0.6439], ["P", "4e", 0.4424, 0.7334, 0.9795], ["O", "4e", 0.1617, 0.1093, 0.1419], ["O", "4e", 0.3215, 0.6501, 0.821], ["O", "4e", 0.3556, 0.6138, 0.5095], ["O", "4e", 0.3981, 0.2173, 0.0425], ["O", "4e", 0.4833, 0.6151, 0.1306]], "relaxed_in": "r²SCAN+U+rVV10 (U = 1 eV on V)", "starting_structure": "a measured one from the Crystallography Open Database"}, "values": {"magnetic_order": "antiferromagnetic", "kind_of_order_is_decided_in_this_method": false, "net_moment_μB_per_formula_unit": 0.0, "site_moments_μB": {"V": [0.71, -0.71], "O1": [0.11, -0.11]}, "list_of_orders": [{"order": "spins opposed in none of the V–V pairs at 4.82 Å, half at 4.87 Å and none at 5.67 Å", "energy_meV_per_magnetic_atom": -0.7}, {"order": "spins opposed in none of the V–V pairs at 4.82 Å, half at 4.87 Å and all at 5.67 Å", "energy_meV_per_magnetic_atom": -0.7}, {"order": "the ground state's order (spins opposed in all of the V–V pairs at 4.82 Å, none at 4.87 Å and all at 5.67 Å)", "energy_meV_per_magnetic_atom": -0.7}, {"order": "spins opposed in all of the V–V pairs at 4.82 Å, none at 4.87 Å and none at 5.67 Å", "energy_meV_per_magnetic_atom": -0.7}, {"order": "parallel spins", "energy_meV_per_magnetic_atom": 0}]}, "ground_state": {"method": "r²SCAN+U+rVV10", "program": "dft", "energy_above_hull_meV_per_atom": 95}, "notes_on_the_results": {"notes": ["The formula unit of a net moment is C2H6NO5PV.", "By their coarse meshes of k-points, the list's energies can be several meV off.", "The lowest orders that were compared lie within 1 meV per magnetic atom of each other, so in this method the crystal would order only below about 10 K, if at all, unless other pairs of spins couple more strongly.", "The magnetic order is undecided, since the lowest states are too close to rank with confidence. One of them has a net moment of 0.5 μB per formula unit, and the values are for another. Spins are opposed in all of the V–V pairs at 4.82 Å and in none at 4.87 Å. The spins form alternating (112) layers, 1.2 to 1.7 Å apart.", "This is the lowest state found from 14 collinear starts. The list's distances and energies, per V, are from rougher runs with fewer k-points, on the structure relaxed from parallel spins. With the full k-points, and relaxed only where that promised a gain, this state lies 0.7 meV per V below parallel spins. Relaxing this order promised next to no gain, so its structure is the one to which the parallel start relaxed. The gap depends on the order: in r²SCAN+U+rVV10 and on the same k-points, another state, with a net moment of 0.5 μB per formula unit, has a gap that is 0.09 eV narrower. In the rougher runs, an opposed order at −0.5 meV per V has a gap in r²SCAN+U+rVV10 that is 0.29 eV wider than parallel spins'. The list leaves out further states, from −0.6 up.", "The electrons with a U may settle in several states, and this is the lowest that a search found in this cell."]}}